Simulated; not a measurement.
{"title": "SiH₃CH₃(g) → SiH₂CH₃* + H*, at neighbouring atoms of two dimers in one row (bare Si and bare Si) on otherwise H-covered Si(001)-2×1", "sort": "dissociative adsorption", "process": "epitaxy on Si from the vapour, or its doping, pretreatment or contamination", "equation": "SiH₃CH₃(g) → SiH₂CH₃* + H*", "surface": "H-covered Si(001)-2×1: rows of dimers, eight to a cell. Each dangling bond bears H, except at the reacting site. The site is neighbouring atoms of two dimers in one row (Si and Si), which are bare. What it costs to uncover a site isn't counted. In the equation, * marks a group on the surface.", "molecules": ["methylsilane"], "series": [{"series": "dissociative adsorption, as the cover of the other sites changes (reaction: SiH₃CH₃(g) → SiH₂CH₃* + H*; crystal: Si; face: (001)-2×1; at neighbouring atoms of two dimers in one row (bare Si and bare Si))", "what_changes": "the cover of the other sites", "here": "H"}, {"series": "dissociative adsorption, as the site changes (reaction: SiH₃CH₃(g) → SiH₂CH₃* + H*; crystal: Si; face: (001)-2×1; cover of the other sites: H)", "what_changes": "the site", "here": "at neighbouring atoms of two dimers in one row (bare Si and bare Si)"}, {"series": "dissociative adsorption, as the reaction changes (crystal: Si; face: (001)-2×1; cover of the other sites: H; at neighbouring atoms of two dimers in one row (bare Si and bare Si))", "what_changes": "the reaction", "here": "SiH₃CH₃(g) → SiH₂CH₃* + H*"}], "method": {"slab": "The slab has 7 atomic layers, and was built at the bulk's r²SCAN+rVV10 lattice constants. Its lowest two layers are held, as is the underside's ending of H. The top's reconstruction and cover were chosen, and weren't tested against others. For this record DFT relaxed all but the 64 held atoms of the slab's 158 (Si₁₁₂H₄₆), in a periodic cell of 15.37 by 15.37 Å at 90° (2.36 nm²) that is 25 Å high.", "dft": "Plane-wave PAW DFT in our DFT code, with a cutoff of 510 eV (around which the plane waves fade out), the single k-point (0.25, 0.25), Gaussian smearing of 0.02 eV and a dipole correction. Each gas is one molecule in a box, at the same cutoff. Structures were converged on r²SCAN+rVV10's own forces, to 0.03 eV/Å unless a doubt says otherwise, by our optimiser, in which a learned potential only chooses the next point. Each energy is then a single point with a search for lower electronic states, magnetic ones included. The values in HSE06-D3(BJ), rev-vdW-DF2 and RPBE are such single points on r²SCAN+rVV10's structures, and not those methods' own minima or saddles. RPBE has no dispersion term, so can put a state that dispersion binds, as it does a large adsorbed molecule, far too high.", "search": "Paths were searched with the potential PET-MAD (PET-MAD-S 1.6, learned from r²SCAN without spin), with D3(BJ) added. From 2 choices of reacting atoms it relaxed 107 poses with the bonds half made, tried to climb from 17 of them to saddles, and drove the bonds from 10 other starts, and found 9 paths, repeats included. 3 of the lowest paths were then tried in DFT. The record gives one that runs downhill from the gas if there is one, and otherwise the lowest, preferring those without side reactions. Each saddle has a negative curvature in DFT, and was followed down on both sides. A lower path, or another reaction altogether, may exist. Any barrier between the gas and the path's start wasn't searched for in DFT.", "zero_point_terms": "They are harmonic, from the vibrations of 17 atoms at and around the reacting bonds, with all the others held. Each is for r²SCAN+rVV10's own states, and needn't suit a method whose value is between others."}, "known_errors": ["This sort of step missed our check against measurements. Against 3 measured activation energies of hydrides' and HCl's sticking on Si(001) and Ge(001), with zero-point terms added and the lowest of our mechanisms for each, r²SCAN+rVV10 was off by 0.33 eV on average (98% of their mean size), and too low in each. On the same structures the error was 0.26 eV (77%) in HSE06-D3(BJ), 0.21 eV (62%) in rev-vdW-DF2, 0.19 eV (57%) in RPBE. An apparent activation energy of sticking is only a rough measure of the saddle's energy from the gas.", "In 94 random steps of this kind, a second search with two to four times the tries found a path more than 0.1 eV lower, or one with no barrier, in 6, where barriers averaged 1.0 eV. Six slower ones hadn't ended, and neither search can find a mechanism that wasn't among its routes.", "On our structures, mostly of non-metals, VASP's single points repeated 133 of r²SCAN+rVV10's barriers to 0.008 eV on average (1% of their mean size), and 159 reaction energies to 0.012 eV (1%). A finer k-mesh moved such values by under 0.01 eV on average (under 1%), and by 0.17 eV at most.", "Energies are electronic ones, extrapolated to no smearing, with no zero-point, thermal or entropy terms and no spin–orbit coupling. They hold for this slab and coverage, and the slab's size wasn't varied for this case."], "reacting_bonds": {"site_and_mechanism": "SiH₂CH₃ goes to a surface Si atom and H to the other", "bonds_to_form": ["Si159–Si15", "H164–Si11"], "bonds_to_break": ["Si159–H164"]}, "outcome": "One saddle was found on the path.", "values": [{"quantity": "barrier", "definition": "The energy of the saddle less that of the path's start.", "eV": {"r²SCAN+rVV10": 0.1, "HSE06-D3(BJ)": 0.14, "rev-vdW-DF2": 0.09, "RPBE": 0.04}, "agreement": "The slab's 3 methods with dispersion span 0.05 eV.", "zero_point_term_to_add_eV": {"r²SCAN+rVV10": -0.04}}, {"quantity": "saddle's energy from the gas", "definition": "The energy of the saddle less that of the reactants apart. It's negative where the saddle lies below the gas's level.", "eV": {"r²SCAN+rVV10": -0.2, "HSE06-D3(BJ)": -0.3, "rev-vdW-DF2": -0.39, "RPBE": 0.12}, "agreement": "The slab's 3 methods with dispersion agree on the sign, and span 0.19 eV, or 95% of r²SCAN+rVV10's value. RPBE, without dispersion, has the opposite sign to r²SCAN+rVV10.", "zero_point_term_to_add_eV": {"r²SCAN+rVV10": -0.02}}, {"quantity": "reverse barrier", "definition": "The energy of the saddle less that of the path's end.", "eV": {"r²SCAN+rVV10": 2.29, "HSE06-D3(BJ)": 2.34, "rev-vdW-DF2": 2.08, "RPBE": 2.09}, "agreement": "The slab's 3 methods with dispersion span 0.26 eV, or 11% of r²SCAN+rVV10's value.", "zero_point_term_to_add_eV": {"r²SCAN+rVV10": -0.07}}, {"quantity": "largest rise", "definition": "Each method's own largest rise from one state to a later one, between the reactants and the products, among the states that it calculated. In r²SCAN+rVV10 it's from the path's start to the saddle.", "eV": {"r²SCAN+rVV10": 0.1, "HSE06-D3(BJ)": 0.14, "rev-vdW-DF2": 0.09, "RPBE": 0.12}, "agreement": "The slab's 3 methods with dispersion span 0.05 eV.", "zero_point_term_to_add_eV": {"r²SCAN+rVV10": -0.04}}, {"quantity": "adsorption energy", "definition": "The energy of the path's start less that of the reactants apart. It's negative where the gas binds, before it reacts. Only places near the reacting sites were searched.", "eV": {"r²SCAN+rVV10": -0.3, "HSE06-D3(BJ)": -0.44, "rev-vdW-DF2": -0.48, "RPBE": 0.08}, "agreement": "The slab's 3 methods with dispersion agree on the sign, and span 0.18 eV, or 60% of r²SCAN+rVV10's value. RPBE, without dispersion, has the opposite sign to r²SCAN+rVV10.", "zero_point_term_to_add_eV": {"r²SCAN+rVV10": 0.02}}, {"quantity": "reaction energy", "definition": "The energy of the path's end less that of the reactants apart. It's negative where the step releases energy. The product is the minimum in which this path ends, and may not be the lowest.", "eV": {"r²SCAN+rVV10": -2.49, "HSE06-D3(BJ)": -2.64, "rev-vdW-DF2": -2.47, "RPBE": -1.97}, "agreement": "The slab's 3 methods with dispersion agree on the sign, and span 0.17 eV, or 7% of r²SCAN+rVV10's value. RPBE, without dispersion, has the same sign as r²SCAN+rVV10.", "zero_point_term_to_add_eV": {"r²SCAN+rVV10": 0.05}}], "rate_constants": {"about": "log₁₀ of rates in s⁻¹ over one saddle at one site, by harmonic transition-state theory. Each takes its method's energies, and r²SCAN+rVV10's quantum vibrations of the atoms that the zero-point terms cover, with those under 50 cm⁻¹ raised to that. The spread is that of the methods with dispersion. It isn't the whole error, since tunnelling, other paths, anharmonic motion and the other atoms' entropy are left out. None is given where a barrier is too low for the theory, or from a molecule that the method binds by under 3kT. They haven't been checked against measurements, and aren't rates of growth or etching.", "tables": [{"of": "From the gas over the saddle. It's for a free site and an ideal gas at 1 Torr, and holds while adsorbed molecules mostly desorb again. None is given where they would mostly fill the site.", "rates": [{"celsius": 400, "log10_per_second": {"r²SCAN+rVV10": 3.2, "HSE06-D3(BJ)": 4.0, "rev-vdW-DF2": 4.6, "RPBE": 0.8}, "spread_in_decades": 1.4}, {"celsius": 600, "log10_per_second": {"r²SCAN+rVV10": 3.0, "HSE06-D3(BJ)": 3.6, "rev-vdW-DF2": 4.1, "RPBE": 1.2}, "spread_in_decades": 1.1}, {"celsius": 800, "log10_per_second": {"r²SCAN+rVV10": 2.9, "HSE06-D3(BJ)": 3.4, "rev-vdW-DF2": 3.8, "RPBE": 1.4}, "spread_in_decades": 0.9}, {"celsius": 1000, "log10_per_second": {"r²SCAN+rVV10": 2.9, "HSE06-D3(BJ)": 3.3, "rev-vdW-DF2": 3.7, "RPBE": 1.6}, "spread_in_decades": 0.8}]}, {"of": "From the path's start over the saddle. The molecule can desorb instead, so this doesn't rank gases by how readily they react.", "rates": [{"celsius": 400, "log10_per_second": {"r²SCAN+rVV10": 11.7, "HSE06-D3(BJ)": 11.3, "rev-vdW-DF2": 11.8, "RPBE": null}, "spread_in_decades": 0.5}, {"celsius": 600, "log10_per_second": {"r²SCAN+rVV10": 11.8, "HSE06-D3(BJ)": 11.5, "rev-vdW-DF2": 11.9, "RPBE": null}, "spread_in_decades": 0.4}, {"celsius": 800, "log10_per_second": {"r²SCAN+rVV10": 11.9, "HSE06-D3(BJ)": 11.7, "rev-vdW-DF2": 11.9, "RPBE": null}, "spread_in_decades": 0.2}, {"celsius": 1000, "log10_per_second": {"r²SCAN+rVV10": null, "HSE06-D3(BJ)": 11.8, "rev-vdW-DF2": 12.0, "RPBE": null}}]}, {"of": "Backwards from the path's end over the saddle.", "rates": [{"celsius": 400, "log10_per_second": {"r²SCAN+rVV10": -3.7, "HSE06-D3(BJ)": -4.0, "rev-vdW-DF2": -2.1, "RPBE": -2.2}, "spread_in_decades": 1.9}, {"celsius": 600, "log10_per_second": {"r²SCAN+rVV10": 0.2, "HSE06-D3(BJ)": -0.1, "rev-vdW-DF2": 1.4, "RPBE": 1.3}, "spread_in_decades": 1.5}, {"celsius": 800, "log10_per_second": {"r²SCAN+rVV10": 2.6, "HSE06-D3(BJ)": 2.4, "rev-vdW-DF2": 3.6, "RPBE": 3.6}, "spread_in_decades": 1.2}, {"celsius": 1000, "log10_per_second": {"r²SCAN+rVV10": 4.3, "HSE06-D3(BJ)": 4.1, "rev-vdW-DF2": 5.1, "RPBE": 5.1}, "spread_in_decades": 1.0}]}]}, "notes": ["HSE06-D3(BJ)'s values are less sure, since the program warned of the saddle (dispersion reference change)."], "states": {"about": "All of these are r²SCAN+rVV10's, unless a key names another method. An atom's number is its place in the cell, and a bonded neighbour is any atom within about 1.3 times the sum of the covalent radii, which at a saddle can be a mere contact. Energies count from the surface before the step, with any arriving gas far away. An imaginary wavenumber is from DFT's curvature along a direction that the optimiser's model gave, so its size is a lower limit. Stiff vibrations are the harmonic ones above 1300 cm⁻¹, of the atoms around the reacting bonds alone. Bader's charges are left out where their basins were doubtful, and on a slab with covalent bonds between like atoms, where their signs can mislead. Löwdin's are on another scale, and are too positive by the electrons that their orbitals miss, as their mean shows. Atoms' moments are Hirshfeld's. A slab's gap and edges are those of the whole thin slab at its k-points, surface states and underside included, so they aren't the material's own. Those points omit Γ, so they can overstate even the slab's gap, and serve only to compare states. Where a molecule has no bound empty level, its LUMO is a state of its box. The dipole is the whole cell's, and is positive where its positive end is on top.", "in_order": [{"state": "the surface before the step", "is": "a minimum", "stiff_vibrations_per_cm": [2157, 2160], "bonded_neighbours_Å": {"Si11": "Si27 2.34, Si23 2.34, Si12 2.40", "Si15": "Si31 2.34, Si27 2.34, Si16 2.40"}, "loewdin_charges_e": {"Si11": 0.03, "Si15": 0.02, "mean of all atoms": 0.04}, "moments_muB": {"cell": 0.0, "Si15": -0.57, "Si11": 0.57}, "gap_eV": {"r²SCAN+rVV10": 1.24, "HSE06-D3(BJ)": 1.55}, "band_edges_from_the_vacuum_eV": {"r²SCAN+rVV10": {"highest_filled": -5.13, "lowest_empty": -3.89}, "HSE06-D3(BJ)": {"highest_filled": -5.3, "lowest_empty": -3.74}}, "dipole_e_Å": 0.19}, {"state": "the arriving gas", "is": "a molecule of SiCH₆", "lengths_Å": {"Si159–H164": 1.48}, "stiff_vibrations_per_cm": [1457, 1458, 2216, 2217, 2221, 3039, 3117, 3118], "bonded_neighbours_Å": {"Si159": "H166 1.48, H165 1.48, H164 1.48, C160 1.87", "H164": "Si159 1.48"}, "loewdin_charges_e": {"Si159": 0.74, "H164": -0.1, "mean of all atoms": 0.04}, "homo_lumo_gap_eV": {"r²SCAN+rVV10": 8.06, "HSE06-D3(BJ)": 8.33}}, {"state": "the path's start", "is": "a minimum", "energy_eV": -0.3, "lengths_Å": {"Si159–Si15": 3.94, "H164–Si11": 1.75, "Si159–H164": 1.57}, "bonded_neighbours_Å": {"Si11": "H164 1.75, Si27 2.34, Si23 2.34, Si12 2.40", "Si15": "Si27 2.38, Si31 2.39, Si16 2.44", "Si159": "H165 1.47, H166 1.48, H164 1.57, C160 1.85", "H164": "Si159 1.57, Si11 1.75"}, "loewdin_charges_e": {"Si11": 0.23, "Si15": -0.26, "Si159": 0.86, "H164": -0.09, "mean of all atoms": 0.04}, "gap_eV": {"r²SCAN+rVV10": 1.18, "HSE06-D3(BJ)": 1.58}, "dipole_e_Å": 0.63}, {"state": "the saddle", "is": "a saddle", "energy_eV": -0.2, "lengths_Å": {"Si159–Si15": 3.3, "H164–Si11": 1.77, "Si159–H164": 1.63}, "angles_deg": {"H164–Si159–Si15": 68, "Si159–H164–Si11": 175}, "imaginary_wavenumber_per_cm": 52, "bonded_neighbours_Å": {"Si11": "H164 1.77, Si27 2.32, Si23 2.36, Si12 2.40", "Si15": "Si27 2.34, Si31 2.40, Si16 2.43", "Si159": "H165 1.48, H166 1.49, H164 1.63, C160 1.86", "H164": "Si159 1.63, Si11 1.77"}, "loewdin_charges_e": {"Si11": 0.2, "Si15": -0.18, "Si159": 0.76, "H164": -0.12, "mean of all atoms": 0.04}, "gap_eV": {"r²SCAN+rVV10": 1.18, "HSE06-D3(BJ)": 1.5}, "dipole_e_Å": 0.38}, {"state": "the path's end", "is": "a minimum", "energy_eV": -2.49, "lengths_Å": {"Si159–Si15": 2.34, "H164–Si11": 1.49, "Si159–H164": 3.84}, "bonded_neighbours_Å": {"Si11": "H164 1.49, Si27 2.36, Si23 2.36, Si12 2.41", "Si15": "Si159 2.34, Si31 2.36, Si27 2.36, Si16 2.41", "Si159": "H165 1.49, H166 1.49, C160 1.87, Si15 2.34", "H164": "Si11 1.49"}, "loewdin_charges_e": {"Si11": 0.15, "Si15": -0.01, "Si159": 0.61, "H164": -0.05, "mean of all atoms": 0.04}, "gap_eV": {"r²SCAN+rVV10": 1.98, "HSE06-D3(BJ)": 2.43}, "dipole_e_Å": 0.29}]}, "structures": {"about": "Positions in Å of the reacting groups and the atoms that hold them, with the vacuum along +z. The slab is periodic in its plane, so two bonded atoms may be printed a cell apart. The minima and saddles are r²SCAN+rVV10's.", "the path's start": "Si11 8.47 7.74 14.66; Si12 10.86 7.70 14.94; Si15 8.27 11.57 15.32; Si16 10.69 11.54 15.02; Si23 7.77 5.72 13.72; Si27 7.79 9.80 13.80; Si31 7.82 13.37 13.81; Si159 7.92 8.36 17.57; C160 6.26 9.14 17.76; H161 5.98 9.69 16.86; H162 5.49 8.40 17.99; H163 6.30 9.87 18.58; H164 7.85 7.48 16.27; H165 9.05 9.29 17.38; H166 8.24 7.32 18.56", "the saddle": "Si11 8.46 7.79 14.74; Si12 10.85 7.72 14.95; Si15 8.33 11.43 15.17; Si16 10.75 11.52 15.00; Si23 7.76 5.74 13.80; Si27 7.80 9.72 13.65; Si31 7.80 13.36 13.85; Si159 7.78 9.34 17.67; C160 6.09 10.12 17.82; H161 6.14 11.19 17.61; H162 5.41 9.68 17.09; H163 5.68 9.95 18.81; H164 8.03 8.57 16.27; H165 8.94 10.11 18.16; H166 7.78 8.06 18.43", "the path's end": "Si11 8.40 7.69 14.99; Si12 10.81 7.69 14.99; Si15 8.42 11.53 15.01; Si16 10.83 11.53 14.96; Si23 7.80 5.77 13.77; Si27 7.80 9.61 13.77; Si31 7.80 13.45 13.78; Si159 7.97 11.40 17.30; C160 6.17 11.23 17.76; H161 5.62 12.14 17.51; H162 5.70 10.40 17.22; H163 6.06 11.05 18.83; H164 7.87 7.68 16.38; H165 8.57 12.61 17.94; H166 8.74 10.22 17.78"}, "run_times": ["relaxations with the learned potential PET-MAD and D3(BJ) (158 atoms): 51 s on 8 vCPUs (AMD EPYC).", "r²SCAN+rVV10 relaxation in our DFT code, with the learned potential PET-MAD choosing the steps, 8 runs (158 to 166 atoms): 43 to 365 s each on 16 vCPUs (AMD EPYC, Intel Xeon).", "r²SCAN+rVV10 single point in our DFT code, with a search for lower electronic states, 11 runs (158 to 166 atoms): 188 to 357 s each on 16 vCPUs (AMD EPYC).", "search for the step's paths with the learned potential PET-MAD and D3(BJ) (166 atoms): 1,382 s on 16 vCPUs (Intel Xeon).", "r²SCAN+rVV10 relaxation of a molecule in our DFT code, with the learned potential PET-MAD choosing the steps (8 atoms): 19 s on 8 vCPUs (AMD EPYC).", "r²SCAN+rVV10 single point of a molecule in our DFT code, with a search for lower electronic states (8 atoms): 18 s on 8 vCPUs (AMD EPYC).", "r²SCAN+rVV10 search for saddles and their ends in our DFT code, with the learned potential PET-MAD choosing the steps (166 atoms): 2,526 s on 16 vCPUs (AMD EPYC).", "rev-vdW-DF2 single point of a molecule in our DFT code, with a search for lower electronic states (8 atoms): 14 s on 8 vCPUs (AMD EPYC).", "RPBE single point of a molecule in our DFT code, with a search for lower electronic states (8 atoms): 9 s on 8 vCPUs (AMD EPYC).", "HSE06-D3(BJ) single point of a molecule in our DFT code, with a search for lower electronic states (8 atoms): 14 s on 8 vCPUs (AMD EPYC).", "rev-vdW-DF2 single point in our DFT code, with a search for lower electronic states (158 atoms): 177 s on 16 vCPUs (AMD EPYC).", "RPBE single point in our DFT code, with a search for lower electronic states (158 atoms): 117 s on 16 vCPUs (AMD EPYC).", "HSE06-D3(BJ) single point in our DFT code, with a search for lower electronic states (158 atoms): 20 s on one H200.", "rev-vdW-DF2 single points on 3 structures in our DFT code, with a search for lower electronic states (166 atoms): 229 s on 16 vCPUs (AMD EPYC).", "RPBE single points on 3 structures in our DFT code, with a search for lower electronic states (166 atoms): 289 s on 16 vCPUs (AMD EPYC).", "HSE06-D3(BJ) single points on 3 structures in our DFT code, with a search for lower electronic states (166 atoms): 74 s on one H200.", "r²SCAN+rVV10 force constants by finite differences in our DFT code, 4 runs (158 to 166 atoms): 1,748 to 2,165 s each on 16 vCPUs (AMD EPYC, Intel Xeon).", "r²SCAN+rVV10 force constants by finite differences in our DFT code (8 atoms): 98 s on 8 vCPUs (AMD EPYC)."]}